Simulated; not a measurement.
{"formula": "La4Sb3", "space_group": "I-43d", "property": "surface energy and work function", "of": {"face": "(2 1 1)", "terminations": ["La, with La at 0.56 Å and Sb at 1.05 Å beneath it as cut", "La, with Sb at 1.12 Å beneath it as cut"]}, "method": {"name": "r²SCAN+rVV10 on a slab", "program": "dft", "known_error": "In our r²SCAN tests, work functions were 0.2 eV too low on average and up to 0.7 (37 faces of 16 crystals), and five elements' mean surface energies within 21% of measurement; compounds' are untested."}, "notes": ["The surface stress is rough: in our test on one face of a metal, it went from 0.8 to 1.9 N/m with the mesh and the thickness.", "The cut breaks 17.4 La–Sb (3.22 to 3.48 Å) and 8.7 La–La (3.73 Å) bonds per nm², for the two new faces together.", "The slab's two sides differ, so its energy and stress are their means, and any pair of numbers is in the order of the terminations.", "The slab is bare and stoichiometric. A learned potential (PET-OMat) chose its cut and starting positions, from which r²SCAN+rVV10 relaxed it, with its middle held. A reconstruction may have been missed, and no other thickness was tried.", "The values leave out spin–orbit coupling."], "structure": {"cell": {"a": 9.675}, "sites": [["La", "16c", 0.0708, 0.0708, 0.0708], ["Sb", "12a", 0.375, 0, 0.25]], "relaxed_in": "r²SCAN+rVV10", "starting_structure": "a measured one from the Crystallography Open Database", "slab": {"atoms": 42, "thickness_A": 11.8, "surface_cell": {"a": 8.38, "b": 13.68, "gamma": 90.0}}}, "values": {"mean_surface_energy_J_per_m2": 1.03, "work_function_eV": [2.37, 2.11], "mean_tensile_surface_stress_averaged_over_directions_N_per_m": 0.4, "outer_atoms_move_out_from_slab_middle_A": [{"La": -0.3}, {"La": -0.31}]}, "ground_state": {"method": "r²SCAN+rVV10", "program": "dft", "energy_above_hull_meV_per_atom": 0, "magnetic_order": "none"}, "notes_on_the_results": {"notes": ["Another cut of this face gives 1.06 J/m², as the mean of its two sides."]}, "run_times": {"this_property": ["The learned potential PET-OMat, first guess at the structure, which DFT may not use (14 atoms): 6 s on 4 vCPUs (AMD EPYC).", "The learned potential PET-OMat, screening and relaxations of candidate slabs, 3 runs (at most 112 atoms): from 54 s (1 face) to 4.0 min (8 faces) on 16 vCPUs, summing to 6.2 min.", "r²SCAN+rVV10 relaxation in a fixed cell, 6 runs (cell with vacuum): from 1.9 min (28 atoms, 25 k-points, 5 steps) to 11 min (56 atoms, 15 k-points, 5 steps) on 16 vCPUs (AMD EPYC), summing to 28 min.", "r²SCAN+rVV10 relaxation in a fixed cell (84 atoms, 10 k-points, cell with vacuum, 5 steps): 9.9 min on 32 vCPUs (AMD EPYC).", "r²SCAN+rVV10 single point, 12 runs: from 87 s (14 atoms, 476 k-points) to 11 min (84 atoms, 14 k-points, cell with vacuum) on 16 vCPUs (AMD EPYC), summing to 46 min.", "Together these used 27 vCPU-hours.", "These runs were for 7 cuts of its faces together."]}}